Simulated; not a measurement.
{"material": "Er₃Si₅ on H-terminated diamond(110)", "family": "contacts to diamond", "design": {"semiconductor": "diamond", "face": "(110)", "contact": "Er3Si5", "termination": "H"}, "name": "Er₃Si₅ on H-terminated diamond(110)", "semiconductor": "diamond", "semiconductor_face": "(110)", "contact": "Er3Si5", "contact_structure": "AlB₂ type with ordered vacancies", "contact_space_group": "P-62m", "spin": "none, so any magnetic order is left out", "terminating_element": "H", "segregated_element": null, "method": "Periodic cells of alternating semiconductor and contact, each with two interfaces and its own orientation of the contact, which takes the strain. The learned potential PET-MAD chose each cell's endings and arrangement. Our DFT code then relaxed all but the semiconductor's middle in r²SCAN (PAW, 480 eV). A barrier joins r²SCAN's Fermi level to the bulk's HSE06 band edges through the electrostatic potential in that middle, with spin–orbit coupling in the valence edge. It and the interface energy are means of the cell's two interfaces. The interface energy is against the bulk semiconductor and the strained contact, whose strain energy is the learned potential's, at the chemical potentials given, which are in the middle of any range that is left free, and against the pure element for any added atoms. That with no reservoir has each cell at the potentials that favour it least, of those that the two crystals allow. A relaxation has settled once its forces are under 0.12 eV/Å and the next step promises under 0.03 eV, or once they are under 0.35 eV/Å and two steps have gained under 0.03 eV.", "check_against_measurements": {"summary": "This method failed its comparison with measurements on such contacts. Against published hole barriers of 38 contacts on bare or terminated diamond, it was 0.62 eV off (root mean square), and 0.31 eV too high on average. The difference between two contacts or terminations was 0.66 eV off, which ties with the 0.67 eV of predicting none. Compounds and interface energies are unchecked. That comparison came before terminated faces were made to keep their order, and a rerun of most of those cases was no better. The calculated gap is 5.30 eV, against a measured 5.47 (as quoted by Baumann and Nemanich, Journal of Applied Physics 83, 2072, 1998). So these values are this method's, and aren't known to be a real contact's.", "properties": {}}, "known_limit": "Where our DFT code holds a lanthanide's 4f shell in the core, it uses pslibrary's PAW files with an added f projector. That projector was set by agreement with VASP, so a repeat in VASP isn't wholly independent.", "notes": ["with one cell, the barrier is that of the arrangement found, and another search could give a different one", "the 4f electrons of Er are held in the core, as for a trivalent atom", "every interface is clean and at 0 K; the search lets the outer 3 to 4 Å of each crystal mix, which for a reactive metal can take up most or all of the contact, as that may be only 11 Å thick", "the search is short and can miss the lowest arrangement, and the barriers have no image lowering or band bending", "the k-mesh is shifted to leave out the zone's centre, so states at a band's very edge aren't sampled; a negative barrier means that the Fermi level lies in the band, and its size is rough", "VASP supplied the band edges' small steps from the k-mesh to the true extrema, and the spin–orbit shift", "the learned potential was given Y in place of Er", "each face has one terminating atom for each of its outer atoms, and the search favoured arrangements that keep that layer on it under the contact"], "caution": "Some of these results are doubtful; see the notes after them.", "electron_barrier_eV": 4.17, "hole_barrier_eV": 1.13, "hse06_band_gap_eV": 5.3, "interface_energy_J_per_m2": 0.1, "interface_energy_with_no_reservoir_J_per_m2": 0.26, "values_are": "means over the cells", "cells_without_a_result": 0, "barrier_standard_error_eV": 0.9, "barrier_standard_error_is": "from the difference between a cell's two interfaces", "chemical_potentials_against_the_elements_eV": {"C": 0.0, "Er": -0.93, "Si": -0.56}, "cells": [{"contact_face": "(10-10)", "contact_strains_percent": [5.9, -5.5], "area_angstrom2": 26.9, "formula": "C84H12Er9Si14", "electron_barrier_eV": 4.17, "hole_barrier_eV": 1.13, "interface_energy_J_per_m2": 0.1, "rough_electron_barriers_at_the_semiconductors_upper_and_lower_faces_from_the_field_in_its_middle_eV": [3.27, 5.07], "k_mesh": [6, 4, 1], "largest_force_eV_per_angstrom": 0.242, "relaxation_settled": true, "thickest_mixed_layer_angstrom": 0.0, "contact_atoms": 23, "contact_atoms_over_3.6_angstrom_from_the_semiconductors": 22, "structure_from_the_learned_potential": {"lattice_angstrom": [[2.518, 3.561, 0.0], [-5.035, 3.561, 0.0], [-0.847, 1.558, 38.222]], "species": ["Si", "Si", "Er", "Er", "Si", "Si", "H", "H", "H", "H", "H", "H", "C", "C", "C", "C", "C", "C", "C", "C", "C", "C", "C", "C", "C", "C", "C", "C", "C", "C", "C", "C", "C", "C", "C", "C", "C", "C", "C", "C", "C", "C", "C", "C", "C", "C", "C", "C", "C", "C", "C", "C", "C", "C", "C", "C", "C", "C", "C", "C", "C", "C", "C", "C", "C", "C", "C", "C", "C", "C", "C", "C", "C", "C", "C", "C", "C", "C", "C", "C", "C", "C", "C", "C", "C", "C", "C", "C", "C", "C", "C", "C", "C", "C", "C", "C", "H", "H", "H", "H", "H", "H", "Er", "Si", "Si", "Er", "Er", "Si", "Si", "Er", "Si", "Si", "Si", "Er", "Er", "Si", "Si", "Er", "Si"], "cartesian_positions_angstrom": [[-2.749, 4.654, -13.14], [-0.854, 3.313, -12.902], [-0.497, 0.39, -12.665], [-3.02, 2.171, -11.089], [-3.311, 5.043, -10.831], [-0.163, 2.832, -10.7], [-1.257, 1.208, -7.816], [-2.515, 6.803, -7.81], [-3.777, 4.767, -7.814], [-2.514, 3.251, -7.808], [-1.257, 4.766, -7.819], [0.007, 3.251, -7.81], [-1.255, 1.803, -6.899], [-2.517, 6.214, -6.89], [-2.517, 2.652, -6.891], [0.004, 2.656, -6.894], [1.261, 1.802, -6.898], [-1.258, 5.364, -6.901], [-2.512, 3.568, -5.667], [2.522, 3.572, -5.668], [1.26, 4.455, -5.668], [-1.256, 4.458, -5.669], [0.0, 3.567, -5.666], [-3.77, 4.456, -5.666], [-1.26, 1.782, -4.405], [-2.517, 6.237, -4.412], [-2.52, 2.675, -4.408], [-1.26, 5.342, -4.404], [0.0, 2.674, -4.408], [1.26, 1.782, -4.403], [-2.518, 3.561, -3.147], [-1.259, 4.451, -3.147], [-2.518, 7.121, -3.147], [-3.777, 4.451, -3.147], [0.0, 3.561, -3.147], [-1.259, 0.89, -3.147], [-1.259, 5.341, -1.888], [-2.518, 2.67, -1.888], [-3.777, 5.341, -1.888], [-2.518, 6.231, -1.888], [-1.259, 1.78, -1.888], [0.0, 2.67, -1.888], [-2.518, 3.561, -0.629], [-1.259, 4.451, -0.629], [-2.518, 7.121, -0.629], [-3.777, 4.451, -0.629], [0.0, 3.561, -0.629], [1.259, 4.451, -0.629], [-1.259, 5.341, 0.629], [-2.518, 2.67, 0.629], [-3.777, 5.341, 0.629], [-2.518, 6.231, 0.629], [-1.259, 1.78, 0.629], [0.0, 2.67, 0.629], [-2.518, 3.561, 1.888], [-1.259, 4.451, 1.888], [-2.518, 7.121, 1.888], [-3.777, 4.451, 1.888], [0.0, 3.561, 1.888], [1.259, 4.451, 1.888], [-1.259, 5.341, 3.147], [-2.518, 2.67, 3.147], [-3.777, 5.341, 3.147], [-2.518, 6.231, 3.147], [-1.259, 1.78, 3.147], [0.0, 2.67, 3.147], [-0.001, -0.001, 4.402], [-1.257, 4.45, 4.404], [0.001, 3.557, 4.405], [-3.778, 4.451, 4.404], [1.258, 4.449, 4.403], [-2.518, 3.561, 4.404], [-2.521, 6.233, 5.66], [1.255, 1.785, 5.657], [-2.517, 2.669, 5.658], [-1.261, 5.346, 5.657], [-0.003, 2.674, 5.665], [-1.258, 1.782, 5.656], [-3.776, 4.452, 6.91], [1.257, 4.454, 6.913], [-2.517, 3.565, 6.91], [-1.26, 4.456, 6.913], [-5.037, 3.566, 6.914], [-0.002, 3.565, 6.92], [1.257, 1.782, 8.168], [-2.521, 6.229, 8.169], [-2.519, 2.669, 8.166], [-1.26, 1.788, 8.172], [-1.26, 5.349, 8.172], [-0.001, 2.668, 8.176], [-0.011, 0.021, 9.404], [-3.777, 4.429, 9.408], [-1.253, 4.438, 9.4], [-2.508, 3.581, 9.403], [1.251, 4.438, 9.402], [-0.001, 3.581, 9.408], [-3.776, 5.123, 10.28], [-2.582, 6.486, 10.302], [-2.452, 2.933, 10.308], [-0.009, 3.0, 10.336], [-1.252, 5.023, 10.334], [-1.254, 1.46, 10.332], [-3.823, 3.705, 12.147], [1.472, 2.626, 13.559], [-1.622, 4.814, 13.665], [-1.343, 1.949, 14.138], [-3.85, 3.721, 15.738], [0.826, 3.084, 15.858], [-1.069, 4.424, 16.082], [-1.24, 1.874, 17.721], [-2.95, 5.755, 17.735], [-1.08, 4.431, 19.262], [0.82, 3.086, 19.621], [-3.863, 3.728, 19.746], [-1.348, 1.951, 21.422], [-1.707, 4.873, 21.575], [1.427, 2.659, 21.935], [-3.764, 3.658, 23.458], [-0.438, 3.979, 23.46]]}, "structure_relaxed_in_r2scan": {"lattice_angstrom": [[2.518, 3.561, 0.0], [-5.035, 3.561, 0.0], [-0.859, 1.572, 38.067]], "species": ["Si", "Si", "Er", "Er", "Si", "Si", "H", "H", "H", "H", "H", "H", "C", "C", "C", "C", "C", "C", "C", "C", "C", "C", "C", "C", "C", "C", "C", "C", "C", "C", "C", "C", "C", "C", "C", "C", "C", "C", "C", "C", "C", "C", "C", "C", "C", "C", "C", "C", "C", "C", "C", "C", "C", "C", "C", "C", "C", "C", "C", "C", "C", "C", "C", "C", "C", "C", "C", "C", "C", "C", "C", "C", "C", "C", "C", "C", "C", "C", "C", "C", "C", "C", "C", "C", "C", "C", "C", "C", "C", "C", "C", "C", "C", "C", "C", "C", "H", "H", "H", "H", "H", "H", "Er", "Si", "Si", "Er", "Er", "Si", "Si", "Er", "Si", "Si", "Si", "Er", "Er", "Si", "Si", "Er", "Si"], "cartesian_positions_angstrom": [[-2.754, 4.66, -13.219], [-0.87, 3.328, -12.886], [-0.498, 0.395, -12.62], [-3.034, 2.188, -11.184], [-3.291, 5.04, -10.883], [-0.161, 2.828, -10.715], [-1.257, 1.205, -7.812], [-2.519, 6.809, -7.816], [-3.781, 4.77, -7.814], [-2.514, 3.25, -7.814], [-1.267, 4.765, -7.811], [-0.002, 3.246, -7.809], [-1.26, 1.8, -6.896], [-2.523, 6.215, -6.9], [-2.518, 2.654, -6.898], [-0.004, 2.655, -6.893], [1.254, 1.801, -6.896], [-1.262, 5.363, -6.895], [-2.52, 3.562, -5.665], [2.516, 3.564, -5.668], [1.254, 4.447, -5.669], [-1.26, 4.446, -5.667], [-0.002, 3.56, -5.663], [-3.779, 4.45, -5.669], [-1.258, 1.777, -4.407], [-2.518, 6.231, -4.407], [-2.516, 2.668, -4.405], [-1.259, 5.339, -4.406], [-0.002, 2.67, -4.403], [1.258, 1.78, -4.406], [-2.518, 3.561, -3.147], [-1.259, 4.451, -3.147], [-2.518, 7.121, -3.147], [-3.777, 4.451, -3.147], [0.0, 3.561, -3.147], [-1.259, 0.89, -3.147], [-1.259, 5.341, -1.888], [-2.518, 2.67, -1.888], [-3.777, 5.341, -1.888], [-2.518, 6.231, -1.888], [-1.259, 1.78, -1.888], [0.0, 2.67, -1.888], [-2.518, 3.561, -0.629], [-1.259, 4.451, -0.629], [-2.518, 7.121, -0.629], [-3.777, 4.451, -0.629], [0.0, 3.561, -0.629], [1.259, 4.451, -0.629], [-1.259, 5.341, 0.629], [-2.518, 2.67, 0.629], [-3.777, 5.341, 0.629], [-2.518, 6.231, 0.629], [-1.259, 1.78, 0.629], [0.0, 2.67, 0.629], [-2.518, 3.561, 1.888], [-1.259, 4.451, 1.888], [-2.518, 7.121, 1.888], [-3.777, 4.451, 1.888], [0.0, 3.561, 1.888], [1.259, 4.451, 1.888], [-1.259, 5.341, 3.147], [-2.518, 2.67, 3.147], [-3.777, 5.341, 3.147], [-2.518, 6.231, 3.147], [-1.259, 1.78, 3.147], [0.0, 2.67, 3.147], [-0.002, 0.003, 4.405], [-1.258, 4.449, 4.404], [0.002, 3.562, 4.407], [-3.778, 4.45, 4.406], [1.259, 4.453, 4.408], [-2.518, 3.563, 4.408], [-2.517, 6.228, 5.662], [1.258, 1.782, 5.666], [-2.516, 2.668, 5.665], [-1.256, 5.34, 5.662], [-0.001, 2.669, 5.664], [-1.259, 1.78, 5.667], [-3.778, 4.446, 6.924], [1.261, 4.453, 6.927], [-2.517, 3.562, 6.924], [-1.255, 4.449, 6.921], [-5.037, 3.56, 6.921], [0.005, 3.559, 6.921], [1.259, 1.788, 8.184], [-2.516, 6.225, 8.183], [-2.517, 2.666, 8.186], [-1.255, 1.789, 8.187], [-1.257, 5.342, 8.184], [0.003, 2.676, 8.191], [-0.01, 0.021, 9.413], [-3.777, 4.427, 9.415], [-1.249, 4.438, 9.415], [-2.506, 3.584, 9.416], [1.257, 4.442, 9.419], [0.005, 3.582, 9.422], [-3.784, 5.081, 10.31], [-2.567, 6.512, 10.322], [-2.459, 2.959, 10.329], [0.002, 3.012, 10.356], [-1.246, 5.011, 10.349], [-1.257, 1.47, 10.342], [-3.808, 3.702, 12.296], [1.472, 2.635, 13.616], [-1.599, 4.81, 13.732], [-1.35, 1.962, 14.235], [-3.859, 3.739, 15.752], [0.803, 3.111, 15.88], [-1.083, 4.445, 16.22], [-1.188, 1.847, 17.71], [-3.029, 5.821, 17.743], [-1.086, 4.445, 19.179], [0.804, 3.11, 19.623], [-3.894, 3.761, 19.726], [-1.373, 1.978, 21.292], [-1.724, 4.898, 21.455], [1.41, 2.68, 21.919], [-3.692, 3.617, 23.317], [-0.501, 4.033, 23.35]]}}], "notes_on_the_results": {"notes": ["at hole barriers under 0.59 eV the Fermi level is inside r²SCAN's own valence band, whose holes may hold the barrier up", "the search could add or remove atoms at the chemical potentials given, as if from a reservoir, and the interface energy includes what that gained; had the two crystals been their only source, with pure elements left over, the same cells would give 0.26 J/m², or less if those elements reacted in turn"]}, "run_times": ["structure search with the learned potential PET-MAD (119 atoms): 600 s on 16 vCPUs (Intel Xeon).", "r²SCAN relaxation in our DFT code (119 atoms): 85 s on 16 vCPUs (AMD EPYC).", "r²SCAN single point in our DFT code (119 atoms): 105 s on 16 vCPUs (AMD EPYC)."]}